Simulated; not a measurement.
{"series": "Permittivity and gap: perovskite AgMO₃, stress-free", "what_changes": "M", "about": "These values are gathered from the members' own records, and the series may have further members that aren't given here. A pair of members is compared in the methods that have both. The methods disagree on it if two put it in opposite orders, each by more than any stated margin, and it's otherwise too close to tell if one is within that margin. Signs are counted likewise. A percentage is null where the mean size is within the margin. Agreement between methods doesn't show that they're right.", "quantities": [{"quantity": "1000 over the mean static permittivity", "methods_and_checks": [{"for": ["Nb"], "about": "DFT in VASP at 0 K, in small ordered cells, from structures that the learned potential PET-MAD proposed. Each functional has its own relaxations. A ferroelectric cell's permittivity is that of one frozen domain. So a dopant or strain that makes it more polar can lower it here, and yet raise it at room temperature, by bringing the Curie point nearer. No such permittivity has a check against measurements. Of the checks against measurements that bear on such cells, r²SCAN+rVV10 passed 2 and missed 2, as the members' records say."}, {"for": ["Ta"], "about": "DFT in VASP at 0 K, in small ordered cells, from structures that the learned potential PET-MAD proposed. Each functional has its own relaxations. A ferroelectric cell's permittivity is that of one frozen domain. So a dopant or strain that makes it more polar can lower it here, and yet raise it at room temperature, by bringing the Curie point nearer. No such permittivity has a check against measurements. Of the checks against measurements that bear on such cells, r²SCAN+rVV10 passed 2 and missed 2, as the members' records say. "}]}, {"quantity": "the permittivity between fields of ±1 MV/cm along the most polarisable axis", "methods_and_checks": ["DFT in VASP at 0 K, in small ordered cells, from structures that the learned potential PET-MAD proposed. Each functional has its own relaxations. Of the checks against measurements that bear on such cells, r²SCAN+rVV10 passed none and missed 1, as the members' records say."]}, {"quantity": "the gap, in eV", "methods_and_checks": ["DFT in VASP at 0 K, in small ordered cells, from structures that the learned potential PET-MAD proposed. Each functional has its own relaxations, but for the hybrids and any G₀W₀, which are on the r²SCAN+rVV10 structures. Of the checks against measurements that bear on such cells, HSE06 passed 1 and missed none, as the members' records say."], "agreement": {"margin": 0.02, "all methods": {"on_each_pair's_order": {"agree": 1, "disagree": 0}}, "PBEsol against r²SCAN+rVV10": {"on_each_pair's_order": {"agree": 1, "disagree": 0}, "mean_difference": -0.445, "mean_absolute_difference_as_percent_of_the_mean_size": 20.7}, "LDA against r²SCAN+rVV10": {"on_each_pair's_order": {"agree": 1, "disagree": 0}, "mean_difference": -0.595, "mean_absolute_difference_as_percent_of_the_mean_size": 27.7}, "HSE06 against r²SCAN+rVV10": {"on_each_pair's_order": {"agree": 1, "disagree": 0}, "mean_difference": 1.1, "mean_absolute_difference_as_percent_of_the_mean_size": 51.0}, "dielectric-dependent hybrid against r²SCAN+rVV10": {"on_each_pair's_order": {"agree": 1, "disagree": 0}, "mean_difference": 0.9, "mean_absolute_difference_as_percent_of_the_mean_size": 42.0}}}]}